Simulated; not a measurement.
{"formula": "Ba3Mn2ZrO9", "space_group": "P6_3/mmc", "property": "magnetic ordering temperature, exchange couplings and magnons", "method": {"name": "r²SCAN+U (U = 1.7 eV on Mn) fit to collinear orders' energies, with a classical Monte Carlo", "program": "The DFT code and UppASD 6.0.2", "known_error": "On oxides and fluorides with a U it was mostly too low, and came within a quarter of the measured ordering temperature for 7 of 9 in our first test but only 1 of 11 in a second, where it gave 0.1 to 2 times the measured one, and it was far too high for a ferromagnetic iodide."}, "notes": ["These values belong to the calculated collinear order, which may well not be the real one, and another order would have others.", "The couplings are from the energies of collinear orders, with the relaxed crystal held. 9 runs were made, in cells of up to 60 atoms. The k-meshes have 12 to 32 points.", "The Curie–Weiss temperature is much rougher than an ordering temperature, and can have the wrong sign where couplings compete.", "A coupling's neighbours are the number of such pairs that an atom of its first site has, on average.", "With the same couplings, quantum spins S would have mean-field and Curie–Weiss temperatures (S + 1)/S times as large as these classical ones.", "With a U the couplings and magnons may still be too strong. Classical spins order too low, which can hide that in the temperature.", "The remaining notes are on the crystal's structure and ground state.", "In our tests on oxides, the gap in r²SCAN with a U missed measured ones by 0.5 eV on average, and was about as often too wide as too narrow.", "r²SCAN+U can choose the wrong magnetic order, or give one to a crystal that really has none."], "caution": "Some of these results are doubtful; see the notes after them.", "structure": {"cell": {"a": 5.741, "c": 14.043}, "sites": [["Ba", "2b", 0, 0, 0.25], ["Ba", "4f", "1/3", "2/3", 0.0951], ["Mn", "4f", "1/3", "2/3", 0.6591], ["Zr", "2a", 0, 0, 0], ["O", "6h", 0.5219, 0.0438, 0.25], ["O", "12k", 0.1728, 0.3456, 0.5849]], "relaxed_in": "r²SCAN+U (U = 1.7 eV on Mn)", "starting_structure": "a guess, made by putting other elements into another crystal's structure, and relaxing or resizing it with learned potentials"}, "values": {"neel_temperature_K": null, "mean_field_temperature_K": null, "curie_weiss_temperature_K": -68, "model_keeps_the_order": null, "magnon_bandwidth_meV": null, "mean_spins_with_what_they_induce_μB": {"Mn": 3.0}, "chief_couplings": [{"pair": "Mn–Mn", "distance_Å": 2.55, "neighbours": 1, "spins": "opposed", "J_meV": -4.55}, {"pair": "Mn–Mn", "distance_Å": 5.56, "neighbours": 3, "spins": "opposed", "J_meV": -2.76}, {"pair": "Mn–Mn", "distance_Å": 5.74, "neighbours": 6, "spins": "parallel", "J_meV": -0.79}]}, "ground_state": {"method": "r²SCAN+U", "program": "dft", "energy_above_hull_meV_per_atom": 1, "magnetic_order": "antiferromagnetic"}, "notes_on_the_results": {"notes": ["They are fitted to E = −Σ J e·e over pairs of unit vectors, so a positive J favours parallel spins. There are 4 couplings, out to 6.3 Å, which take in those of longer bonds. Of the couplings, 1 is too small to tell from none, and taken as none. The fit misses the energies by 0.54 meV per spin, where those energies span 13 meV per spin. So large a misfit could hide weak couplings that matter, so the results are rough.", "All of one atom's couplings add up to: Mn +8.09 meV. In such a sum each counts as positive where it favours this order. In the model, parallel spins lie 13 meV per spin above this order, with the structure held.", "Cooled in UppASD, the model ends in a spiral or canted state, 0.62 meV per spin below this order. That gain is 13.2% of the cooled state's energy. In that state the Mn–Mn pairs at 5.56 Å that are opposed in this order have a mean cosine of −0.58, and the Mn–Mn pairs at 5.74 Å that are parallel in this order have a mean cosine of +0.01. The gain is under twice what the fit misses its own energies by, so it doesn't show which state is really lower.", "In a classical Monte Carlo (UppASD) the cooled state orders at 9.0 K, against 36 K in mean field. Since that state isn't the collinear order that was calculated, neither of its temperatures is given as a value. In one direction the order has next to no stiffness, so the Monte Carlo's figure depends much on the shape of the sample that was simulated, and isn't given as a value."]}, "run_times": {"this_property": ["r²SCAN+U single point, 4 runs (30 atoms, 32 k-points, spin-polarised): 25 to 31 s each on 4 vCPUs (AMD EPYC), summing to 1.9 min.", "r²SCAN+U single point, 5 runs (60 atoms, 12 k-points, spin-polarised): 15 to 25 s each on 16 vCPUs (AMD EPYC), summing to 95 s.", "UppASD, classical Heisenberg Monte Carlo temperature scan with the model's ground state (4 spins and 20 couplings per cell, supercells of some thousands of spins): 29 s on 16 vCPUs (AMD EPYC).", "Together these used 41 vCPU-minutes."]}}